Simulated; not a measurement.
{"what": "The passage of one Na atom through graphene with no defect.", "series": ["Metals through graphene with no defect (the metal changes)", "Na through graphene with no defect, under biaxial tension (the strain changes)", "Na through openings in graphene (the opening changes)", "Na through sheets with no defect (the sheet changes)"], "method": "Plane-wave PAW DFT in our DFT code, with a smooth cutoff about 390 eV, Gaussian smearing of 0.05 eV, a dipole correction and a search for lower electronic states at each minimum and top. Structures, and every value that names no other method, are from r²SCAN+rVV10 on a shifted 2×2 k-mesh, at its own lattice constant. The values of HSE06+rVV10, rev-vdW-DF2, RPBE are single points at those structures, and not their own minima or saddles. HSE06's rVV10 has our DFT code's own fitted damping. RPBE has no dispersion. Each value under energies includes the change that r²SCAN+rVV10 gave on a shifted 4×4 k-mesh. The periodic cell is neutral, with one guest, and the sheet free-standing, with no substrate, metal film or field. Energies are static, with no zero-point or thermal terms, and with collinear spin and no spin–orbit coupling.", "search": "The learned potential PET-MAD-S 1.6 proposed the structures: it dropped the atom on up to ten spots of each face (or of one, where they're alike) and put it at 16 random places in the sheet, all within 2.3 Å of the cell's middle, and relaxed 8 ways through, of which 2 had their minima relaxed in DFT. The minima and tops given here were then relaxed in r²SCAN+rVV10, with every atom free and the cell fixed, the tops by a climbing elastic band. The atom was also dropped on any of the usual sites that those lacked in r²SCAN+rVV10 itself. The path is the lowest over all those hops, which may be joined through copies by symmetry. Hops that looked far lower than the highest weren't climbed. No path was tried on which the atom stays behind in place of one of the sheet's, so a lower route may exist.", "lab_check": "The barriers are unchecked, as we found no measured one for a metal's passage through a known opening. Against related measurements, mostly on supported sheets or bulk crystals, r²SCAN+rVV10 missed two of our marks. Taking a top under the free atom's energy plus 0.3 eV as passable, it gave 4 of 5 reported outcomes (3 of them inferred with DFT's help), but not the only one that was blocked, Au at bilayer silica. For K on graphene it gave a binding 46% (0.46 eV) stronger, and a height just over 7% lower, than those on graphite, against marks of 25% and 7%. It met our marks on 6 bond lengths in graphene's holes (1.2% off on average; 4 are EXAFS fits of N-doped carbon powders) and on adatoms' sites and magnetism (5 of 6 right, but not Co's site).", "known_errors": "The search can miss a lower path or minimum. A second one, with other random starts and twice the effort, moved 5 of 58 random cases' barriers by over 0.1 eV: one down by 0.4 eV (53%), and four up by 8 to 14%. Another learned potential led DFT to a barrier over 0.1 eV lower in 2 of 27 (by 4 to 5%), and to such a deeper minimum in 1 of 28 (by 7% of its binding). Cells about twice as large moved 10 barriers by 0.05 eV on average (1.5% of their mean, but 45% of the smallest), and their binding energies by up to 7%, though the cases that depend most on the k-mesh weren't among them. In 4 cases VASP, on the same structures, differed by up to 0.02 eV in the barrier (at most 8%) and up to 0.13 eV in the binding energy (29% of that one).", "definitions": "A minimum counts if the guest has pulled none of the sheet's atoms from its place, or else only where no other was found. A landing is the lowest such one that an atom dropped from that side relaxed into, which can lie within the sheet, or at which the proposed paths stopped at over 0.5 Å from the middle on that side, if the way from there has the same top. A barrier is the path's top over that landing, so it leaves out the energy to get away again afterwards. The binding energy is the free atom's and the empty sheet's, less that of the deepest minimum that counts, which needn't lie on the path. A height is over the sheet's middle plane, as that lies about the atom. The solid metal is bcc Na.", "doubts": ["Some of these results are doubtful; see the notes after them."], "empty_sheet": {"cell": "C72", "unstrained_lattice_constant_A": 2.455, "faces_are_alike": true, "widest_straight_channel_radius_to_the_nuclei_A": 1.42, "buckling_A": 0.02, "cell_moment_muB": {"r²SCAN+rVV10": 0.0, "HSE06+rVV10": 0.0, "rev-vdW-DF2": 0.0, "RPBE": 0.0}, "work_function_of_the_upper_face_eV": 4.26}, "free_atom_moment_muB": {"r²SCAN+rVV10": 1.0, "HSE06+rVV10": 1.0, "rev-vdW-DF2": 1.0, "RPBE": 1.0}, "energies": {"barrier_from_above_eV": {"r²SCAN+rVV10": 13.24, "HSE06+rVV10": 13.88, "rev-vdW-DF2": 12.62, "RPBE": 12.27}, "binding_energy_eV": {"r²SCAN+rVV10": 0.92, "HSE06+rVV10": 0.8, "rev-vdW-DF2": 0.71, "RPBE": 0.44}, "top_over_the_free_atom_eV": {"r²SCAN+rVV10": 12.31, "HSE06+rVV10": 13.08, "rev-vdW-DF2": 11.91, "RPBE": 11.83}, "deepest_minimum_over_the_solid_metal_eV": {"r²SCAN+rVV10": 0.21}, "top_over_the_solid_metal_eV": {"r²SCAN+rVV10": 13.44}}, "agreement": {"barrier_from_above": "The 4 functionals span 1.61 eV (12% of r²SCAN+rVV10's value), and agree on the sign.", "binding_energy": "The 4 functionals span 0.48 eV (52% of r²SCAN+rVV10's value), and agree on the sign.", "top_over_the_free_atom": "The 4 functionals span 1.25 eV (10% of r²SCAN+rVV10's value), and agree on the sign."}, "rates": {"about": "log₁₀ of the passages a second of an atom at the upper landing, by Arrhenius's law with an assumed, and not calculated, attempt frequency of 10¹³ per second. It leaves out getting away on the far side, and the atom's leaving by easier ways.", "at_100_C": {"r²SCAN+rVV10": -165.8, "HSE06+rVV10": -174.5, "rev-vdW-DF2": -157.4, "RPBE": -152.7, "spread_in_decades": 21.7}, "at_400_C": {"r²SCAN+rVV10": -86.1, "HSE06+rVV10": -90.9, "rev-vdW-DF2": -81.5, "RPBE": -78.9, "spread_in_decades": 12.1}}, "landing_from_above": {"height_A": 2.2, "nearest_neighbours_A": {"C": [2.62, 2.62, 2.62, 2.62, 2.62, 2.62]}, "guest_hirshfeld_moment_muB": 0.0, "guest_bader_charge_e": 0.93, "largest_move_of_a_sheet_atom_A": 0.03, "cell_moment_muB": {"r²SCAN+rVV10": 0.0, "HSE06+rVV10": 0.84, "rev-vdW-DF2": 0.0, "RPBE": 0.0}, "about_the_moments": "On so coarse a k-mesh a hybrid can give a sheet with little or no gap a false moment.", "work_function_of_the_upper_face_eV": 2.46}, "top_of_the_path": {"height_A": 0.1, "nearest_neighbours_A": {"C": [2.09, 2.1, 2.15, 2.18, 2.44, 2.46, 2.47, 2.54]}, "guest_hirshfeld_moment_muB": 0.05, "guest_bader_charge_e": 0.81, "sheet_bonds_opened": ["C–C from 1.42 to 3.56 Å", "C–C from 1.42 to 3.68 Å"], "largest_move_of_a_sheet_atom_A": 2.16, "cell_moment_muB": {"r²SCAN+rVV10": 1.0, "HSE06+rVV10": 1.0, "rev-vdW-DF2": 1.0, "RPBE": 1.0}, "work_function_of_the_upper_face_eV": 4.32, "energy_of_bending_the_sheet_alone_eV": 13.73}, "path": {"about": "From above to below, in r²SCAN+rVV10, without the finer mesh. Energies count from the landing from above, and the images' include the smearing's entropy.", "steps": [{"minimum_eV": 0.0, "height_A": 2.2, "nearest_neighbours_A": {"C": [2.62, 2.62, 2.62, 2.62, 2.62, 2.62]}}, {"hop": "climbed", "top_eV": 13.05, "images_height_A": [2.2, 2.19, 1.94, 0.1, -1.77, -1.88, -2.15, -2.29, -2.2], "images_eV": [0.0, 0.61, 10.27, 13.06, 10.29, 3.1, 0.1, 0.1, 0.0], "images_cell_moment_muB": [0.0, 0.0, 1.0, 1.0, 1.0, 0.0, 0.0, 0.0, 0.0]}, {"minimum_eV": 0.0, "height_A": -2.2, "nearest_neighbours_A": {"C": [2.62, 2.62, 2.62, 2.62, 2.62, 2.62]}}], "higher_paths_tops_eV": [13.16]}, "structures": {"about": "Cartesian positions in Å, from r²SCAN+rVV10, of the guest and of 24 of the sheet's atoms about its way.", "cell": [[14.728, 0.0, 0.0], [-7.364, 12.755, 0.0], [0.0, 0.0, 14.0]], "empty": ["C 0.00 1.42 0.00", "C 1.23 0.71 0.01", "C -1.23 3.54 0.00", "C 0.00 2.83 0.00", "C 2.45 -2.83 0.00", "C 1.23 -0.71 0.01", "C 2.45 -1.42 0.01", "C 2.45 1.42 0.01", "C 3.68 0.71 0.01", "C 1.23 3.54 0.00", "C 2.45 2.83 0.01", "C 3.68 -0.71 0.01", "C -3.68 0.71 0.00", "C -2.45 -2.83 0.00", "C -1.23 -3.54 0.00", "C -3.68 -0.71 0.00", "C -2.45 -1.42 0.00", "C -2.45 1.42 0.00", "C -1.23 0.71 0.00", "C -2.45 2.83 -0.01", "C 0.00 -2.83 0.01", "C 1.23 -3.54 0.00", "C -1.23 -0.71 0.00", "C 0.00 -1.42 0.01"], "landing_from_above": ["Na 0.00 0.00 2.22", "C 0.00 1.42 0.02", "C 1.23 0.71 0.02", "C -1.23 3.55 0.02", "C 0.00 2.84 0.03", "C 2.46 -2.84 0.02", "C 1.23 -0.71 0.02", "C 2.46 -1.42 0.02", "C 2.46 1.42 0.01", "C 3.69 0.71 0.00", "C 1.23 3.55 0.02", "C 2.46 2.84 0.01", "C 3.69 -0.71 0.00", "C -3.69 0.71 0.00", "C -2.46 -2.84 0.01", "C -1.23 -3.55 0.02", "C -3.69 -0.71 0.00", "C -2.46 -1.42 0.01", "C -2.46 1.42 0.02", "C -1.23 0.71 0.02", "C -2.46 2.84 0.02", "C 0.00 -2.84 0.03", "C 1.23 -3.55 0.03", "C -1.23 -0.71 0.01", "C 0.00 -1.42 0.02"], "top_of_the_path": ["Na -0.42 0.59 0.40", "C -0.46 2.06 2.00", "C 1.32 0.70 -0.75", "C -1.27 3.63 0.63", "C -0.03 3.00 1.06", "C 2.48 -2.87 -0.49", "C 1.29 -0.72 -0.79", "C 2.49 -1.45 -0.55", "C 2.44 1.37 -0.25", "C 3.70 0.68 -0.23", "C 1.23 3.52 0.52", "C 2.42 2.78 0.16", "C 3.71 -0.74 -0.37", "C -3.66 0.70 0.52", "C -2.44 -2.87 -0.23", "C -1.21 -3.58 -0.38", "C -3.62 -0.70 0.16", "C -2.42 -1.44 -0.26", "C -2.60 1.54 1.07", "C -1.56 1.43 2.01", "C -2.51 2.92 0.63", "C 0.02 -2.89 -0.58", "C 1.25 -3.59 -0.50", "C -1.26 -0.91 -0.80", "C 0.02 -1.48 -0.82"]}, "notes_on_the_results": {"doubts": ["The finer k-mesh moved r²SCAN+rVV10's binding energy from 0.71 to 0.92 eV, so it probably depends on the cell's size too."]}, "run_times": ["relaxation with r²SCAN+rVV10 in our DFT code (2 atoms): 4 s on 8 vCPUs (AMD EPYC).", "starting structures, relaxed by the learned potential PET-MAD-S 1.6 (72 atoms): 62 s on 4 vCPUs (AMD EPYC).", "r²SCAN+rVV10 relaxations in our DFT code, with searches for lower electronic states, 10 runs (72 to 73 atoms): 69 to 239 s each on 16 vCPUs (AMD EPYC, Intel Xeon).", "a search for resting places and paths, by the learned potential PET-MAD-S 1.6 (73 atoms): 1,849 s on 8 vCPUs (Intel Xeon).", "r²SCAN+rVV10 climbing elastic band in our DFT code, with a search for lower electronic states at its top, 4 runs (73 atoms): 324 to 1,474 s each on 16 vCPUs (AMD EPYC).", "single points in our DFT code, with searches for lower electronic states, by r²SCAN+rVV10, rev-vdW-DF2, RPBE, 4 runs (1 to 73 atoms): 38 to 419 s each on 16 vCPUs (AMD EPYC).", "HSE06+rVV10 single point in our DFT code, started from r²SCAN+rVV10's, with searches for lower electronic states, 3 runs (1 to 73 atoms): 14 to 32 s each on one H200.", "single points in our DFT code, with searches for lower electronic states, by r²SCAN+rVV10 (72 atoms): 113 s on 16 vCPUs (AMD EPYC).", "HSE06+rVV10 single point in our DFT code, started from r²SCAN+rVV10's, with searches for lower electronic states (72 atoms): 30 s on one H100.", "r²SCAN+rVV10 relaxation of the solid metal in our DFT code (1 atoms): 13 s on 8 vCPUs (AMD EPYC)."]}